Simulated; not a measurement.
{"formula": "Ti3O3N2", "space_group": "Cmcm", "property": "Seebeck coefficient against doping and temperature", "of": {"carriers": "holes"}, "method": {"name": "Boltzmann equation at a constant relaxation time, on r²SCAN's bands with spin–orbit coupling", "program": "The DFT code and BoltzTraP2 26.3.1", "known_error": "In our only tests with gaps over 1 eV in r²SCAN, on three oxides and TiCoSb, whose gaps reach 2.2 eV, it fell short of all 14 measured coefficients, typically by a third. Our checks add no k-points between the lines that a note describes, so a value can occasionally be off by several times what they show, above all where many bands cross near an edge, as in a supercell."}, "notes": ["Each mass is that of one parabolic band with as many holes and the same conductivity or Seebeck coefficient.", "The values without an axis are for grains of all orientations side by side.", "While one sign of carrier conducts, the coefficient depends on how the relaxation time changes with energy, and not on its length. The second set of values has scattering in proportion to the density of states, which in doped crystals missed measurements by more, nearly always falling short, and sometimes had the wrong sign.", "Doping only moves the Fermi level in the static crystal's bands, which is crude at 10²¹ per cm³. Phonon drag and polarons are left out, and whether the crystal can be so doped or so heated isn't calculated.", "The remaining notes are on the crystal's structure and ground state.", "The gap in r²SCAN is typically 20 to 30% too narrow, by our tests."], "caution": "Some of these results are doubtful; see the notes after them.", "values": {"net_doping_per_cm3": [1e+18, 1e+19, 1e+20, 1e+21], "seebeck_coefficient_microvolt_per_K": {"300 K": [482, 287, 117, 41], "600 K": [583, 386, 201, 87], "900 K": [662, 465, 276, 141]}, "seebeck_coefficient_with_scattering_by_density_of_states_microvolt_per_K": {"300 K": [428, 234, 70, -4], "600 K": [515, 318, 132, 3], "900 K": [574, 376, 184, 29]}, "seebeck_coefficient_by_axis_microvolt_per_K": {"a": {"300 K": [476, 281, 109, 24], "600 K": [569, 372, 186, 88], "900 K": [657, 459, 272, 168]}, "b": {"300 K": [494, 299, 132, 52], "600 K": [606, 409, 224, 89], "900 K": [677, 479, 287, 128]}, "c": {"300 K": [482, 287, 118, null], "600 K": [583, 386, 202, 85], "900 K": [658, 461, 271, 128]}}, "conductivity_over_relaxation_time_1e18_per_ohm_m_s": {"300 K": [0.029, 0.29, 2.6, 16], "600 K": [0.024, 0.24, 2.2, 15], "900 K": [0.019, 0.19, 1.8, 13]}, "conductivity_over_relaxation_time_by_axis_1e18_per_ohm_m_s": {"a": {"300 K": [0.035, 0.35, 3.0, 13], "600 K": [0.027, 0.27, 2.4, 13], "900 K": [0.02, 0.2, 1.9, 13]}, "b": {"300 K": [0.017, 0.17, 1.7, 15], "600 K": [0.016, 0.16, 1.6, 13], "900 K": [0.014, 0.14, 1.4, 11]}, "c": {"300 K": [0.036, 0.35, 3.2, null], "600 K": [0.03, 0.29, 2.7, 18], "900 K": [0.023, 0.23, 2.2, 16]}}, "undoped_seebeck_coefficient_microvolt_per_K": {"900 K": -58}, "undoped_seebeck_coefficient_with_scattering_by_density_of_states_microvolt_per_K": {"900 K": 457}, "undoped_seebeck_coefficient_by_axis_microvolt_per_K": {"a": {"900 K": -532}, "b": {"900 K": 613}, "c": {"900 K": 548}}, "undoped_conductivity_over_relaxation_time_1e18_per_ohm_m_s": {"900 K": 6.2e-05}, "undoped_conductivity_over_relaxation_time_by_axis_1e18_per_ohm_m_s": {"a": {"900 K": 0.00011}, "b": {"900 K": 3e-05}, "c": {"900 K": 5.1e-05}}, "undoped_carriers_of_each_sign_per_cm3": {"900 K": 1600000000000000.0}, "fermi_level_below_the_valence_band_top_eV": {"300 K": [-0.08, -0.02, 0.07, 0.28], "600 K": [-0.22, -0.1, 0.03, 0.25], "900 K": [-0.4, -0.22, -0.03, 0.21]}, "conductivity_mass_in_electron_masses": {"300 K": [0.96, 0.97, 1.1, 1.8], "600 K": [1.2, 1.2, 1.3, 1.9], "900 K": [1.5, 1.5, 1.6, 2.2]}, "seebeck_mass_in_electron_masses": {"300 K": [0.91, 0.92, 0.94, 1.4], "600 K": [1.0, 1.0, 1.0, 1.5], "900 K": [1.2, 1.2, 1.3, 1.9]}, "highest_power_factor_over_relaxation_time_1e10_W_per_m_K2_s": {"300 K": 3.7, "600 K": 11, "900 K": 26}, "doping_at_that_power_factor_per_cm3": {"300 K": 7e+19, "600 K": 1e+21, "900 K": 1e+21}, "seebeck_coefficient_at_that_power_factor_microvolt_per_K": {"300 K": 139, "600 K": 87, "900 K": 141}, "with_a_coefficient_of_at_least_100_microvolt_per_K": {"highest_power_factor_over_relaxation_time_1e10_W_per_m_K2_s": {"600 K": 11}, "doping_at_that_power_factor_per_cm3": {"600 K": 6e+20}, "seebeck_coefficient_at_that_power_factor_microvolt_per_K": {"600 K": 101}}, "gap_of_these_bands_eV": 1.86}, "structure": {"cell": {"a": 3.814, "b": 9.749, "c": 9.833}, "sites": [["Ti", "4c", 0, 0.1992, 0.25], ["Ti", "8f", 0, 0.1433, 0.5528], ["O", "4c", 0, 0.7511, 0.25], ["O", "8f", 0, 0.0449, 0.118], ["N", "8f", 0, 0.3071, 0.0772]], "relaxed_in": "r²SCAN", "starting_structure": "a calculated one from the Materials Project"}, "ground_state": {"method": "r²SCAN", "program": "dft", "energy_above_hull_meV_per_atom": 14, "magnetic_order": "none"}, "notes_on_the_results": {"notes": ["The bands have a gap of 1.86 eV, against a gap of 1.86 eV without spin–orbit coupling.", "Within 0.3 eV of their top, the valence bands have maxima at Γ (one valley).", "The sums count the calculated bands' states within 1.2 eV of the band edges, with BoltzTraP2's limit on the Fermi function's argument (fd._FD_XMAX) set to 60. For the second set, our script finds the mean squared velocity at each energy in bins of 0.005 meV, on up to eight randomly shifted k-meshes.", "BoltzTraP2 interpolated the bands from 363 k-points that symmetry leaves distinct, and misses further points near the edges by about 1 meV. The crystal's lattice planes lie up to 9.8 Å apart, so each k-point near a band edge was put on a line of 12 across the zone, at right angles to those planes. As a check, the sums were repeated with lines of half as many, and with a Fourier series that is smoother from one line to the next, each time with other random shifts. That changes the given tables of Seebeck coefficients and conductivities by 5% or less, with a coefficient's size taken as at least 86 μV/K and at most 500. Any that it changes by over 5%, or doesn't give, is null, as is an axis's coefficient wherever its conductivity is. So is any mass or power factor that rests on one, or itself changes by over 10%, or whose best doping isn't settled.", "The undoped values hang on the gap, and the coefficient above all on the assumption that electrons and holes have the same relaxation time. At 900 K the two sets disagree even in its sign, so the bands alone don't settle it. At 900 K they hold only for a perfect crystal, since a real one's defects can outnumber so few carriers. At 300 and 600 K so few carriers cross the gap that they aren't given.", "The highest power factor is sought among the dopings of 10¹⁷ to 10²¹ per cm³ that give the coefficient the carriers' own sign, and leave the Fermi level within 0.5 eV of the gap. At 600 and 900 K it is still rising at one of those limits. At 600 K its coefficient is under 100 μV/K in size, so the carriers' own conduction of heat would leave a poor thermoelectric."]}, "run_times": {"this_property": ["r²SCAN+SOC single point with band energies, 4 runs (16 atoms, 48 k-points): from 12 s (bands at 27 k-points) to 52 s (bands at 233 k-points) on 16 vCPUs, summing to 1.8 min.", "BoltzTraP2, band interpolation and Boltzmann transport, 3 runs (16 atoms, 13 bands): from 17 s (238 irreducible k-points) to 28 s (363 irreducible k-points) on 4 vCPUs (AMD EPYC), summing to 69 s.", "BoltzTraP2, band interpolation and search for valleys (16 atoms, 13 bands, 136 irreducible k-points): 3 s on 4 vCPUs (AMD EPYC).", "Together these used 34 vCPU-minutes."]}}